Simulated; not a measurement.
{"formula": "Ca2TiSnSi2O10", "space_group": "P-1", "property": "point defect", "of": {"defect": "Al on Si's site"}, "method": {"name": "r²SCAN supercell at one k-point, searched from several starting structures in PBEsol, relaxed in VASP, given its energies by single points in our DFT code, corrected for its size, and set against HSE06's band edges", "program": "VASP 6.6.1 for the supercells' structures, with our DFT code for their energies, our DFT code for the band edges and the permittivity, and pydefect 0.10.1 for the correction", "known_error": "Twenty-four acceptors' levels were 0.26 eV from measured ones on average, and mostly too deep, and localised holes were up to 0.8 eV too deep; formation energies were 0.5 eV off for Schottky and Frenkel pairs, nearly all in halides, and a like calculation of neutral oxygen vacancies was 0.8 eV off. All those tests but the oxygen vacancies' had VASP's energies for the supercells, and not our DFT code's. The cells weren't relaxed again in our DFT code, which would usually change the energies only slightly. A capture's relaxation and emission peak are more sensitive to that."}, "notes": ["Charges from +3 to −1 were calculated, in a supercell of 80 atoms whose images lie 10.1 Å apart. There, at one mean-value k-point, away from Γ, VASP relaxed 16 defect structures with PBEsol, and then, with r²SCAN, the best at each charge that the defect held. A relaxation stops, often at its first step in the second functional, once it is predicted to gain under 4 meV more in the first or 8 meV in the second, and that gain is counted. One that runs out of steps may have up to 50 meV left. The size correction (after Kumagai and Oba) uses a static permittivity of 11 to 21 by axis.", "Its structure at a charge of +1 isn't described here, and may differ by bonds that are broken or made. Only the nearest neighbours are listed, so longer bonds may be left out. In such a compound of Ti, HSE06's gap may be too wide as well as too narrow, and the levels' depths err with it. The edges' error also passes into the formation energies of charged states, and of those with a shallow or localised carrier.", "The remaining notes are on the crystal's structure and ground state.", "In a wide-gap oxide of Ti, V, Nb, Ta, Mo or W, the gap in r²SCAN is typically 0 to 15% below the measured edge of absorption, by our tests."], "caution": "Some of these results are doubtful; see the notes after them.", "structure": {"cell": {"a": 5.462, "b": 5.534, "c": 7.132, "alpha": 104.47, "beta": 103.35, "gamma": 106.02}, "sites": [["Ca", "2i", 0.3334, 0.6666, 0.2245], ["Ti", "1a", 0, 0, 0], ["Sn", "1b", 0, 0, 0.5], ["Si", "2i", 0.3211, 0.6837, 0.7513], ["O", "2i", 0.0799, 0.9243, 0.2405], ["O", "2i", 0.1001, 0.6843, 0.8735], ["O", "2i", 0.2682, 0.3871, 0.5994], ["O", "2i", 0.3222, 0.8879, 0.6206], ["O", "2i", 0.386, 0.2418, 0.0783]], "relaxed_in": "r²SCAN", "starting_structure": "a calculated one from the Materials Project"}, "values": {"host_band_gap_eV": 5.05, "stable_charges": null, "transition_levels": [{"charges": "+2/+1", "above_valence_band_eV": null, "below_conduction_band_eV": null}, {"charges": "+1/0", "above_valence_band_eV": null, "below_conduction_band_eV": null}, {"charges": "0/-1", "above_valence_band_eV": 1.26, "below_conduction_band_eV": 3.79, "kind": "hole localised at the defect"}], "formation_energy_with_fermi_level_at_valence_band_top_eV": {"+2": null, "+1": null, "0": 2.09, "-1": 3.35}, "formation_energy_with_fermi_level_in_mid_gap_eV": 0.83, "growth_for_these_energies": {"favours_the_defect": "most", "chemical_potentials_from_elements_at_0_K_eV": {"Al": -6.87, "Si": -7.15}, "in_equilibrium_with": ["O₂ gas at 1000 K and 1 bar", "solid CaSnSiO₅ from the Materials Project", "solid CaTiSiO₅ from the Materials Project", "solid SnO₂ from the Materials Project", "solid CaTiO₃ from the Materials Project", "solid Ca₃Al₂Si₃O₁₂ from the Materials Project"]}, "unpaired_electrons": {"+2": null, "+1": 0, "0": 1, "-1": 0}, "capture_of_a_carrier": {"charge_before": 0, "captures": "electron", "zero_phonon_line_eV": 3.79, "relaxation_energy_eV": 1.36, "mean_phonon_energy_meV": 62, "huang_rhys_factor": 21.8, "classical_barrier_to_nonradiative_capture_eV": 1.09, "emission_peak_if_radiative_eV": 2.43, "emission_width_at_300_K_eV": 0.75}}, "ground_state": {"method": "r²SCAN", "program": "our DFT code", "energy_above_hull_meV_per_atom": 1, "magnetic_order": "none"}, "notes_on_the_results": {"notes": ["Aligned by the mean electrostatic potential, HSE06's valence-band top lies 0.78 eV below r²SCAN's, and its conduction-band bottom 0.61 eV above r²SCAN's, whose gap is 3.66 eV with the supercell's settings. These values leave out spin–orbit coupling, which hardly changes the ground state's gap. Unless it is said below, a deep level stays put while those edges move, so its depth changes by that edge's shift.", "The formation energies and levels are from single points in our DFT code with r²SCAN, at the same k-point, on the structures that VASP relaxed: the perfect cell's and the defect's at charges of +3, +2, +1, 0 and −1, and also as the trapped hole distorts it. The elements' energies are our DFT code's too, as the chemical potentials are. The structures, the spins, the orbitals that decide which states count and the relaxation that follows a capture are VASP's. So are r²SCAN's own gap and band edges above, and the energy by which the perfect crystal traps a carrier, which therefore compares only roughly with the energies here.", "At the level (0/−1) the hole is localised on a pair of O that were 2.89 Å apart. Its energy is taken from the orbital that it empties, in the distorted cell with that orbital filled, since r²SCAN would spread it out, and moves with the valence-band top from r²SCAN to HSE06.", "At a charge of −1, it has 4 O at 1.73 to 1.77 Å, where Si had 4 O at 1.64 Å. At a charge of +2, with one unpaired electron and 63% of the atoms' spin on one O, it has 4 O at 1.70 to 1.82 Å, where Si had 4 O at 1.64 Å (of which 1 O is now 2.42 Å away), and lies 1.0 Å off the site, and one O atom has moved 1.6 Å off its site, and two O have formed a bond of 1.37 Å. At a charge of 0 the defect has the localised hole. It is shared by two O, which close from 2.89 to 2.49 Å and hold 53% and 33% of its orbital.", "These energies put the crystal 1 meV per atom above its competing phases of other formulas, which is within the functional's error, so it is taken as level with them, which narrows the chemical potentials' range or fixes them.", "At a charge of 0 the defect can capture an electron from the conduction-band bottom, which frees 3.79 eV. The atoms then move, by 3.5 amu^½ Å in mass-weighted distance, and give 1.36 eV to phonons, so the emission peaks at 2.43 eV. Of that relaxation, 0.41 eV is the correction for the cell's size, mostly for the ions' polarisation beyond it. The motion and its forces are only those within the cell. By the forces that set off that motion, the phonons' mean energy is 62 meV, and so the Huang–Rhys factor is 22. That makes the band 0.69 eV wide at half its height in the cold, and 0.75 eV at 300 K. The two states' parabolas cross 1.1 eV up, which is the classical barrier to capture without light. Any error in HSE06's gap passes into these energies. Stiff modes rule the phonons' mean energy, so the Huang–Rhys factor is a lower bound. The electron is taken from its band's edge, though by this method it first traps itself in this crystal, by 0.92 eV, which would lower the zero-phonon line by as much. In our tests in GaN, this method's emission peaks were 0.15 to 0.9 eV too low.", "A state at a charge of +3 isn't counted, since this method can't put a further, loosely held hole on the same footing as the trapped first one.", "The closed shell at a charge of +1 came out unstable beside a stable open one, from whose structure it wasn't started. So a lower form or spin of it may have been missed, and its energy and levels aren't settled. By this method a hole also traps itself in the perfect crystal, by 1.06 eV, so no more than the rest of its depth binds it to the defect.", "These numbers aren't settled, and are only for information. With the Fermi level at the valence-band top, the formation energy came out at 2.00 eV at a charge of +1.", "O₂ is taken as no richer than at 1000 K and 1 bar, and all else is at 0 K. With the Fermi level less than 1.70 eV below the conduction-band bottom its energy is below zero, so it would form until it had pushed the Fermi level back.", "With two or more holes, this defect may have a lower structure than the search found, since two O atoms can then bond, and not every pair was tried. So the values that this is likeliest to change aren't given, and the others are for the structures that were found."]}, "run_times": {"this_property": ["Our DFT code, r²SCAN single point (16 atoms, 60 k-points): 14 s on 4 vCPUs (Intel Xeon).", "Our DFT code, HSE06 single point with band energies (16 atoms, 36 k-points, bands at 6 k-points): 74 s on 16 vCPUs (AMD EPYC).", "Our DFT code, r²SCAN single point with band energies (16 atoms, 120 k-points, bands at 4 k-points): 10 s on 16 vCPUs (AMD EPYC).", "Our DFT code, r²SCAN DFPT Γ-point phonons, permittivity and Born charges with their ground state (16 atoms, 60 k-points, further k-points of its own for the field's response): 32 s on 16 vCPUs (AMD EPYC).", "pydefect, finite-size charge corrections, 22 runs: 2 to 4 s each on 4 vCPUs (AMD EPYC), summing to 56 s.", "Our DFT code, r²SCAN single point, 7 runs (80 atoms, 1 k-point): from 47 s (charged cell) to 94 s (spin-polarised) on 4 vCPUs (Intel Xeon), summing to 8.8 min.", "Our DFT code, r²SCAN single point with band energies (16 atoms, 120 k-points, bands at 15 k-points): 30 s on 4 vCPUs (Intel Xeon).", "Its runs, timed or not, include those on the perfect crystal, and any on an element, but not those behind its hull of competing phases."]}}